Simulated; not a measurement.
{"formula": "VFeSb", "space_group": "F-43m", "property": "magnetic moments under pressure", "method": {"name": "r²SCAN, from cells of slightly less and more volume with the shape and atoms relaxed, at 0 K", "program": "dft", "known_error": "In our tests of r²SCAN on three strongly magnetic metals, the net moment's fall with pressure was within 12% of the measured one in two of them, but three times too small in YFe₂, and in 29 crystals whose d ln m/d ln V was 1 or more, another meta-GGA found no magnetic order in half, and typically differed by a factor of two in the rest."}, "notes": ["r²SCAN can give V, Cr or Mn moments that are too large, or that the real metal lacks, and may then make it far too soft. In one test, on ten metals in which a third or more of the atoms were of those elements and had at least 1 μB, three bulk moduli were 24 to 43% below the measured ones, and the rest within 18%.", "The values leave out spin–orbit coupling.", "The remaining notes are on the crystal's structure and ground state.", "r²SCAN puts the magnetic metals Cr, Fe and Co too low in energy beside many of their compounds, so one that has been made can seem unstable, most of all where that element is among its competing phases.", "r²SCAN can give a metal moments that are too large, or that the real one lacks, and can choose the wrong order.", "r²SCAN's large moments on V made several metals' volumes over 5% too large in our tests."], "caution": "Some of these results are doubtful; see the notes after them.", "structure": {"cell": {"a": 5.856}, "sites": [["V", "4a", 0, 0, 0], ["Fe", "4c", 0.25, 0.25, 0.25], ["Sb", "4b", 0.5, 0.5, 0.5]], "relaxed_in": "r²SCAN", "starting_structure": "a calculated one from the Materials Project"}, "values": {"log_moment_slope_with_log_volume": 5.56, "hydrostatic_bulk_modulus_GPa": 61.9}, "ground_state": {"method": "r²SCAN", "program": "dft", "energy_above_hull_meV_per_atom": 66, "magnetic_order": "ferrimagnetic"}, "notes_on_the_results": {"notes": ["With 2% less and more volume (steps of 0.02 in ln V), and the shape and atoms relaxed, in the same magnetic order, the pressure changes by +1.29 and −1.18 GPa, which is a bulk modulus of 61.9 GPa.", "The integral of the spin density's size, which is 1.27 μB per atom, changes by −11.80% when squeezed and by +10.42% when stretched, so d ln m/d ln V is 5.56.", "Its elastic constants give a hydrostatic bulk modulus of 66.7 GPa instead, so the modulus and any slopes are rough.", "The remaining notes are on the crystal's structure and ground state.", "Learned potentials relaxed some other structures of this formula and put them higher, and DFT didn't calculate them, so one may still be lower."]}, "run_times": {"this_property": ["r²SCAN relaxation in a fixed cell, 3 runs (3 atoms, 16×16×16 k-mesh, spin-polarised, 1 step): 7 to 9 s each on 16 vCPUs (AMD EPYC), summing to 25 s."]}}